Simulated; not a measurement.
{"formula": "Mg2TeSe", "space_group": "Cm", "property": "point defect", "of": {"defect": "N on Se's site", "site": ["Se", "2a", 0.1814, 0, 0.0488]}, "method": {"name": "HSE06 supercell at one k-point, with the atoms held where r²SCAN+rVV10 left them after a search in PBEsol, and corrected for its size", "program": "VASP 6.6.1, with our DFT code for the band gap and the permittivities, and pydefect 0.10.1 for the correction", "known_error": "Only two deep acceptors' levels were checked, which were 0.06 and 0.13 eV deeper than measured; it binds localised holes less deeply than our study in r²SCAN, by up to 2 eV in the widest gaps."}, "notes": ["Only the nearest neighbours are listed, so longer bonds may be left out.", "The remaining notes are on the crystal's structure and ground state.", "The gap in r²SCAN+rVV10 is typically 20 to 30% too narrow, by our tests.", "With spin–orbit coupling a gap in r²SCAN+rVV10 is usually too narrow, so it needn't be nearer the real one than the gap without."], "caution": "Some of these results are doubtful; see the notes after them.", "values": {"host_band_gap_eV": 3.01, "stable_charges": [0, -1], "further_charges_may_be_stable": true, "transition_levels": [{"charges": "0/-1", "above_valence_band_eV": null, "below_conduction_band_eV": null}]}, "structure": {"cell": {"a": 14.476, "b": 4.377, "c": 7.567, "beta": 100.3}, "sites": [["Mg", "2a", 0, 0, 0], ["Mg", "2a", 0.2345, 0, 0.7426], ["Mg", "2a", 0.4795, 0, 0.4596], ["Mg", "2a", 0.7451, 0, 0.2121], ["Te", "2a", 0.4294, 0, 0.7971], ["Te", "2a", 0.6741, 0, 0.5307], ["Se", "2a", 0.1814, 0, 0.0488], ["Se", "2a", 0.9257, 0, 0.2862]], "relaxed_in": "r²SCAN+rVV10", "starting_structure": "a calculated one from the Alexandria database"}, "ground_state": {"method": "r²SCAN+rVV10", "program": "our DFT code", "energy_above_hull_meV_per_atom": 26, "magnetic_order": "none"}, "notes_on_the_results": {"notes": ["Charges from +1 to −1 were calculated, in a supercell of 48 atoms whose images lie 11.5 Å apart. There, at one mean-value k-point, away from Γ, VASP relaxed nine defect structures with PBEsol, and then, with r²SCAN+rVV10, the best at each charge that the defect held. A relaxation stops, often at its first step in the second functional, once it is predicted to gain under 4 meV more in the first or 8 meV in the second, and that gain is counted. One that runs out of steps may have up to 50 meV left. The size correction (after Kumagai and Oba) uses a static permittivity of 7.0 to 7.1 by axis. Of two sites it is on the one that is lowest at a charge of −1, by 0.01 eV in PBEsol. Its other charges were started only there, and on another site its levels may differ.", "VASP then ran HSE06 on three of the defect's structures and on the perfect cell, with the atoms held. Those are the states that were stable in r²SCAN or might become so, and the hybrid hasn't tested any other charge. The valence-band top is the perfect cell's highest level, moved by r²SCAN's step from its k-point to the true top, and the gap of 3.0 eV is HSE06's by our DFT code. These values leave out spin–orbit coupling, which narrows the ground state's gap by 0.10 eV.", "As the Fermi level rises through the gap, the defect's charge goes from 0 to −1. (0/−1) isn't settled: at a charge of 0, the study in r²SCAN, with self-interaction taken out, traps its hole, and the hybrid binds it less than that study does, and by under 0.6 eV if at all, on a structure from that study. It isn't known whether the defect can turn positive.", "Counting from the valence-band top, the study from r²SCAN+rVV10's energies, in the same gap, has (0/−1) at 0.53 eV. That study's energy at a charge of 0 isn't plain r²SCAN's, whose self-interaction tends to spread a carrier. The trapped hole's energy is taken from its orbital, as calculated in the same structure without that carrier.", "At a charge of −1, it has 4 Mg at 2.04 Å, where Se had 4 Mg at 2.57 to 2.60 Å.", "With self-interaction taken out, the study in r²SCAN traps a hole 0.53 eV from the valence-band top, at a charge of 0. Methods can differ by half an eV or more on such a carrier, even on one structure.", "These further numbers aren't settled. A state at a charge of 0 isn't counted, since a carrier is bound less than in r²SCAN with its self-interaction taken out. If it is counted, then by HSE06's own states, at 0 and −1, (0/−1) lies 0.17 eV above the valence-band top. The energy of so spread a hole depends on the cell. At its one k-point, the perfect crystal's highest filled level lies 0.28 eV below the valence-band top, and the hole gains up to 0.09 eV by exchange with itself.", "No starting structure put a second hole into the first one's distortion, so a state with two may lie lower than any here, which would deepen its level or add one.", "HSE06 often makes so wide a gap too narrow, by a few tenths of an eV or, in the widest, by over 2 eV, so levels may lie further from one edge or both than is given, and one just inside the true gap may be missed.", "Another form of this crystal is 3 meV per atom lower, so this one may be unstable to a distortion that this supercell can't hold."]}, "run_times": {"this_property": ["Our DFT code, r²SCAN single point, 2 runs (8 atoms): 9 s (48 k-points) and 21 s (160 k-points) on 4 vCPUs (AMD EPYC).", "Our DFT code, r²SCAN single point with band energies, 3 runs (8 atoms, 48 k-points): from 12 s (bands at 16 k-points) to 26 s (bands at 97 k-points) on 4 vCPUs (AMD EPYC), summing to 50 s.", "Our DFT code, HSE06 single point with band energies (8 atoms, 48 k-points, bands at 1 k-point): 46 s on 16 vCPUs (AMD EPYC).", "Our DFT code, r²SCAN single point with band energies (8 atoms, 80 k-points, bands at 4 k-points): 24 s on 4 vCPUs (Intel Xeon).", "Our DFT code, r²SCAN DFPT Γ-point phonons, permittivity and Born charges with their ground state (8 atoms, 72 k-points, further k-points of its own for the field's response): 55 s on 16 vCPUs (Intel Xeon).", "pydefect, finite-size charge corrections, 21 runs: 1 to 5 s each on 4 vCPUs, summing to 47 s.", "Its runs, timed or not, include those on the perfect crystal, and the semilocal search for the defect's structures."]}}